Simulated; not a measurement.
{"formula": "YMo3B7", "space_group": "Pnma", "property": "optical response and colour of a metal", "method": {"name": "r²SCAN", "program": "dft", "known_error": "In our tests on 21 metals, its reflectance near 633 nm missed the measured one by 4 percentage points in the median, but by 19 to 28 in copper, TiN and AuAl₂, and in an earlier test by 38 in VN."}, "notes": ["The spectrum is that of independent particles, without local fields or spin–orbit coupling. The free electrons' damping isn't calculated, but taken as 0.1 eV. The transitions between bands are smeared by 0.1 eV, and their lifetimes, which would smooth peaks and dips, are left out.", "A reflectance is a flat surface's at normal incidence, and the colour is that of its mirror reflection in daylight. They and ε are means over polarisations. The film is free-standing and has that mean ε, and the sunlight is AM1.5G. The sphere is far smaller than the wavelength, and a value for a range is a mean over photon energy.", "The lowest plasmon is taken as the first energy at which ε₁ rises through zero with an ε₂ under 2, or under 5 if that zero is sharp. The strongest peak of energy loss can lie far higher. Over 8 eV ε₁ often grazes zero, so the plasmon can be many eV wide, and another zero could have counted. Its energy hasn't been tested against measurement."], "values": {"unscreened_plasma_energy_of_free_electrons_eV": 2.85, "least_unscreened_plasma_energy_over_polarisations_eV": 2.33, "polarisation_of_plasmon_and_onset": "along b", "lowest_plasmon_eV": 22.07, "interband_onset_eV": null, "reflectance_percent": {"450 nm": 50, "550 nm": 51, "633 nm": 52, "650 nm": 52}, "permittivity_at_633_nm": {"ε1": 5.6, "ε2": 22}, "interband_ε2": {"0.5 eV": 63, "0.75 eV": 39, "1 eV": 33, "1.25 eV": 28, "1.5 eV": 31, "2 eV": 23, "3 eV": 17, "5 eV": 12}, "colour_CIELAB": {"L*": 77, "a*": 1, "b*": 1, "C*": 2}, "sunlight_absorbed_by_an_opaque_piece_percent": 45, "daylight_through_a_10_nm_film_percent": 21, "width_of_hyperbolic_range_eV": 0.0, "absorption_of_a_small_sphere_in_water_um2_per_um3": {"400 to 700 nm": 12, "700 to 1350 nm": 4.3}, "mean_interband_ε2_from_800_to_2500_nm": 36}, "structure": {"cell": {"a": 11.007, "b": 3.097, "c": 12.864}, "sites": [["Y", "4c", 0.0508, 0.25, 0.1919], ["Mo", "4c", 0.1182, 0.25, 0.4733], ["Mo", "4c", 0.1601, 0.25, 0.9361], ["Mo", "4c", 0.1842, 0.25, 0.7016], ["B", "4c", 0.2515, 0.25, 0.3266], ["B", "4c", 0.2696, 0.25, 0.0816], ["B", "4c", 0.3138, 0.25, 0.5667], ["B", "4c", 0.3336, 0.25, 0.8333], ["B", "4c", 0.4321, 0.25, 0.1153], ["B", "4c", 0.4624, 0.25, 0.5181], ["B", "4c", 0.4893, 0.25, 0.8635]], "relaxed_in": "r²SCAN", "starting_structure": "a measured one from the Crystallography Open Database"}, "ground_state": {"method": "r²SCAN", "program": "dft", "energy_above_hull_meV_per_atom": 0, "magnetic_order": "none"}, "notes_on_the_results": {"notes": ["The free electrons' plasma energy is 2.85 eV (2.3 along a, 3.3 along b and 2.8 along c). The plasmon is given for light polarised along b, where the crystal conducts best. That polarisation's ε₁ first rises through zero at 0.85 eV, but with an ε₂ of 40 that is too damped to count as a plasmon. The lowest zero that is sharp, or has little loss, is the plasmon at 22.07 eV.", "For light polarised along b, the ε₂ of the transitions between bands is already over 1 at 0.3 eV, the lowest energy that is looked at, so no onset is given. A clear window, in which it stays under 1 just above the plasmon, is looked for only where the plasmon lies under 5 eV.", "At 633 nm, depending on the polarisation, it reflects 55% along a, 48% along b and 53% along c, a contrast of 7 points.", "The absorption of a small sphere of it in water has no strong, clear peak between 0.5 and 5 eV, but rises to 42 μm² per μm³ by 5 eV. The sphere's plasmon needs ε₁ near −3.5 and a small ε₂.", "From 2.78 eV to 5.35 eV, ε₁ is negative for one polarisation and positive for another, and that is the widest of several such stretches. But to count as hyperbolic it has to be larger in size than ε₂ in both, and no such range is 0.05 eV wide. Within that stretch it comes nearest at 4.44 eV, where ε is −0.12 + 12i along a, 2.4 + 13i along b and −1.3 + 12i along c."]}, "run_times": {"this_property": ["r²SCAN single point with independent-particle optics (44 atoms, 144 k-points, 228 empty bands): 73 min on 16 vCPUs (AMD EPYC)."]}}